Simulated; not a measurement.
{"subject": "A step of wet etching: the Ge–Ge bond of GeF₃–GeH₃, attacked in water by HO₂⁻, as an oxidant, with 3 further water molecules", "context": "The cluster is a free molecule that stands for one site of germanium, with no lattice to hold it. The etchant is met in the SC-1 clean. Clusters and etchants are crossed systematically, so this needn't be a workable etch, and one step's rate isn't a film's etch rate.", "cluster_smiles": "[F][Ge:1]([F])([F])[GeH3:2]", "etchant_smiles": "[O-:3][OH:4]", "numbered_atoms": "1 is the centre, 2 leaves it, and 3 or an atom like it attacks, and parts from 4. Protons on N, O, S and halogens are free to move, so the names are of the starting forms.", "total_charge": -1, "method": {"search": "A learned potential (OrbMol-v2), with a correction for the solvent that we fitted to DFT, searched at random for the complexes, intermediates and saddles, with protons passing directly or by way of the other molecules. It kept only paths on which the named etchant breaks the named bond, though a water may bind the centre too, and which leave the cluster's other bonds whole. So an attack by another of the molecules, on another bond or on a capping group may be faster. Most of that search ran on a quicker network that we taught to copy the potential, which then refined the lowest. A further search sought only a 1,2-shift, in which the oxidant's O binds one end of the bond, and the other end moves on to it as the oxidant splits. All structures are closed shells, so no path by way of radicals, or of the solid's own electrons and holes, was searched.", "structures_and_vibrations": "B3LYP-D4 in PySCF, in a C-PCM continuum of water with SMD's radii (but at least 2 Å for metals), then converged the lowest candidates, followed each saddle downhill to both its ends by relaxations in short steps, and gave the vibrations, by differences of its forces. Its basis is def2-SVP on H to F, and def2-TZVP on heavier atoms without the main groups' f functions, with diffuse functions on N, chalcogens and halogens. Every structure, vibration and energy here is from DFT or beyond. ", "energies": "Final energies are single points by PySCF, in the def2-TZVPD basis with density fitting, in SMD's continuum of water at 25 °C, with SMD18's radii for Br and I and at least 2 Å for each metal. Elements past Kr have def2's scalar-relativistic core potentials, and there is no other relativity, no spin–orbit coupling and no counterpoise correction. The second continuum is C-PCM, with 1.2 times the van der Waals radii (1.32 Å for H, and at least 2.4 Å for metals) and no surface tensions. The values in a vacuum are on the same structures. There most ions with two or more negative charges don't bind their last electrons, which only the basis holds in. CCSD(T) is a composite estimate of its basis limit in a vacuum, with ωB97M-V's solvation energy added: Hartree–Fock in quadruple zeta, MP2's correlation extrapolated from triple and quadruple zeta (both by PySCF), and Psi4's DLPNO-CCSD(T) less its local MP2 in triple zeta, with its normal cut-offs, but for a tight one on pairs and looser ones on triples. The bases are jun-cc-pV(n+d)Z for H, B to F and Al to Cl, cc-pwCVnZ for the d block, and aug-cc-pwCVnZ less its highest diffuse shell for the heavier p block, with core potentials from Cu on. The d block's outer cores and the heavier p block's d shells are correlated, and other cores are frozen. On 14 small reactions of ours, the local approximation was 0.014 eV (0.6% of their mean size) from canonical CCSD(T) on average, and at most 0.04 eV (3%), and bound every complex a little too weakly.", "charges_and_bond_orders": "Charges, Wiberg's bond orders (both in intrinsic atomic orbitals) and frontier levels are ωB97M-V's in SMD. Atoms are numbered by their lines in that point's own structure, and angles are in degrees.", "free_energies": "A free energy adds to each method's energy the zero-point and thermal terms of a rigid rotor and harmonic oscillator, with Grimme's free-rotor entropy for soft modes, at 1 mol/L. Each state is the lowest arrangement that was found for it, with no symmetry number or entropy of conformers, so values are for one bond. Changes of conformer and of hydrogen bonds, the moves of protons away from an intermediate's centre or within the reactants' and products' complexes, and a metal's uptake of water are all taken to be fast.", "barriers_and_rates": "The barrier is the largest rise in free energy along the path, from the separate reactants, their complex, or any intermediate that is reached before that rise's top. B3LYP-D4, with estimated thermal terms, judges which minima off the path are so reached. But where such a minimum seemed deep enough to raise the barrier, and its way in lay within about 30 kJ/mol of that top, ωB97M-V at 25 °C settles it for all methods. Every method's barrier is along the path that is lowest by ωB97M-V, which needn't be its own lowest. Rates are Eyring's, with no tunnelling or recrossing. The continuum is that of pure water at 25 °C at every temperature, which is a rough stand-in for a hot or concentrated bath, and its own entropy is counted in the energy. Bringing molecules together costs a gas's entropy here, so a barrier from the separate reactants probably grows too fast with temperature, by roughly 15 kJ/mol in 100 K, and these rates give no reliable activation energy."}, "known_errors": "These calculations missed their check against measurements, in every method. On 31 measured rates of molecules in water, ωB97M-V's barriers are 13 kJ/mol (17%) off on average, which is over a hundredfold in rate. It orders 49 of 53 clearly different pairs of molecules' rates rightly, but its differences are about as far off as the measured ones are large. Against 19 etch rates of Si, Ge and their compounds, each taken as one site's barrier, it's 27 kJ/mol (30%) off, and orders only 16 of 21 clear pairs rightly, so it doesn't predict selectivities. Its 22 activation energies are 30 kJ/mol (51%) too low on average. No molecule tested an oxidation, fluoride's attack on Si, or any bond of Si or Ge but Si–O, and nothing tested HfO₂, ZrO₂, a low-k film or any III–V compound but AlN. For bonds of Ge, ωB97M-V rightly makes SiGe slower than Si in TMAH, but with a barrier 40 kJ/mol (46%) too high. That of Ge in H₂O₂ is 57 (83%) too high, which wrongly makes it slower than Si there, though it really etches far faster. In our oxidations by peroxides, ωB97M-V is on average 14 kJ/mol (about 12% of the barrier) above CCSD(T) at 100 highest saddles whose O–O is over 1.7 Å, by up to 49, but on average level with it at 292 shorter ones. So a barrier with a long O–O is probably too high, and its choice between two mechanisms with unlike O–O lengths is unreliable. The products' complex is the lowest oxidised form that was found, which may lie further steps beyond the last saddle. In our own tests, three new searches in place of the one, with an earlier and less thorough way of following them up, moved 102 barriers by 4 kJ/mol (6%) on average, 13 of them by over 10, and by at most 26. Converging and vibrating the structures again in a triple-zeta basis on every atom moved 21 smaller cases' barriers by 1.2 kJ/mol (1.4%) on average, and by at most 4. The forces leave out the grid's response. Adding it, on a finer grid, moved 34 structures' free energies by 0.3 kJ/mol on average (0.4% of a typical barrier), and by at most 3.", "separate_reactants": {"about": "The zero of every level is the cluster alone at 1 mol/L, and the etchant together with its waters at 1 mol/L, each in the continuum. The etchant's waters are arranged as in a further search, for forms with fewer hydrogen bonds, whose softer vibrations lower the free energy. ", "cluster": {"centre": "Ge2", "centre's_charge": 1.5, "centre's_neighbours": [{"atoms": "Ge2–Ge5", "group": "GeH₃, which leaves", "length_ang": 2.462, "bond_order": 0.89, "charge": 0.37}, {"atoms": "Ge2–F1", "group": "F", "length_ang": 1.772, "bond_order": 0.64, "charge": -0.58, "hydrogen_bonds_accepted": 0, "angle_from_the_leaving_atom": 118}, {"atoms": "Ge2–F3", "group": "F", "length_ang": 1.772, "bond_order": 0.64, "charge": -0.58, "hydrogen_bonds_accepted": 0, "angle_from_the_leaving_atom": 118}, {"atoms": "Ge2–F4", "group": "F", "length_ang": 1.772, "bond_order": 0.64, "charge": -0.58, "hydrogen_bonds_accepted": 0, "angle_from_the_leaving_atom": 118}], "highest_filled_eV": -11.24, "lowest_empty_eV": 0.566}, "etchant_with_its_waters": {"molecules": "HO₂⁻ + 3 H₂O", "highest_filled_eV": -8.871, "imaginary_modes_counted_as_real_per_cm": ["54i"]}}, "mechanism": "oxidation in several steps", "lowest_path_found": [{"point": "held point 1", "what": "No lower saddle was found for this part, in which Ge2–O6 forms. In its place this is the structure relaxed with Ge2–O6 held apart, from which DFT falls to the bonded side when it's let go.", "force_left_on_that_bond_eV_per_ang": 0.04, "free_energy_at_25_C_kJ_per_mol": {"ωB97M-V": 31.4, "PBE0-D3(BJ)": 34.9, "r²SCAN-D4": 28.8, "LC-ωPBE-D3(BJ)": 36.7, "ωB97M-V in C-PCM": 31.1}, "energy_without_thermal_terms_by_ωB97M-V_kJ_per_mol": -27.0, "centre": "Ge2", "centre's_charge": 1.47, "centre's_neighbours": [{"atoms": "Ge2–Ge5", "group": "GeH₃, which leaves", "length_ang": 2.464, "bond_order": 0.89, "charge": 0.38}, {"atoms": "Ge2–F1", "group": "F", "length_ang": 1.777, "bond_order": 0.63, "charge": -0.56, "hydrogen_bonds_accepted": 1, "angle_from_the_leaving_atom": 118}, {"atoms": "Ge2–F3", "group": "F", "length_ang": 1.775, "bond_order": 0.64, "charge": -0.58, "hydrogen_bonds_accepted": 0, "angle_from_the_leaving_atom": 115}, {"atoms": "Ge2–F4", "group": "F", "length_ang": 1.778, "bond_order": 0.62, "charge": -0.56, "hydrogen_bonds_accepted": 1, "angle_from_the_leaving_atom": 123}, {"atoms": "Ge2–O6", "group": "O(O)", "length_ang": 3.459, "bond_order": 0, "charge": -0.55, "hydrogen_bonds_accepted": 3, "angle_from_the_leaving_atom": 77}]}, {"point": "intermediate 1", "what": "an adduct", "molecules": "Ge₂H₄O₂F₃⁻ + 3 H₂O", "free_energy_at_25_C_kJ_per_mol": {"ωB97M-V": -32.1, "PBE0-D3(BJ)": -29.0, "r²SCAN-D4": -39.8, "LC-ωPBE-D3(BJ)": -29.6, "ωB97M-V in C-PCM": -49.4}, "energy_without_thermal_terms_by_ωB97M-V_kJ_per_mol": -108.9, "centre": "Ge2", "centre's_charge": 1.44, "centre's_neighbours": [{"atoms": "Ge2–Ge5", "group": "GeH₃, which leaves", "length_ang": 2.438, "bond_order": 0.9, "charge": 0.25}, {"atoms": "Ge2–F1", "group": "F", "length_ang": 1.93, "bond_order": 0.41, "charge": -0.63, "hydrogen_bonds_accepted": 1, "angle_from_the_leaving_atom": 94}, {"atoms": "Ge2–F3", "group": "F", "length_ang": 1.803, "bond_order": 0.58, "charge": -0.6, "hydrogen_bonds_accepted": 0, "angle_from_the_leaving_atom": 121}, {"atoms": "Ge2–F4", "group": "F", "length_ang": 1.868, "bond_order": 0.49, "charge": -0.65, "hydrogen_bonds_accepted": 0, "angle_from_the_leaving_atom": 94}, {"atoms": "Ge2–O7", "group": "O(O)", "length_ang": 1.853, "bond_order": 0.67, "charge": -0.53, "hydrogen_bonds_accepted": 0, "angle_from_the_leaving_atom": 128}]}, {"point": "saddle 1", "what": "Between the two ends of its descents, Ge2–O8 forms.", "unstable_mode_per_cm": "56i", "that_mode_mostly_changes": ["Ge2–O8"], "free_energy_at_25_C_kJ_per_mol": {"ωB97M-V": -15.4, "PBE0-D3(BJ)": -7.9, "r²SCAN-D4": -22.5, "LC-ωPBE-D3(BJ)": -7.9, "ωB97M-V in C-PCM": -40.9}, "energy_without_thermal_terms_by_ωB97M-V_kJ_per_mol": -90.8, "note": "By ωB97M-V, with the thermal terms, it lies under a neighbouring minimum, and so is no barrier from that side.", "centre": "Ge2", "centre's_charge": 1.43, "centre's_neighbours": [{"atoms": "Ge2–Ge5", "group": "GeH₃, which leaves", "length_ang": 2.447, "bond_order": 0.89, "charge": 0.26}, {"atoms": "Ge2–F1", "group": "F", "length_ang": 1.809, "bond_order": 0.57, "charge": -0.61, "hydrogen_bonds_accepted": 0, "angle_from_the_leaving_atom": 114}, {"atoms": "Ge2–F3", "group": "F", "length_ang": 1.822, "bond_order": 0.55, "charge": -0.59, "hydrogen_bonds_accepted": 0, "angle_from_the_leaving_atom": 147}, {"atoms": "Ge2–F4", "group": "F", "length_ang": 1.867, "bond_order": 0.49, "charge": -0.65, "hydrogen_bonds_accepted": 0, "angle_from_the_leaving_atom": 95}, {"atoms": "Ge2–O7", "group": "O(O)", "length_ang": 1.954, "bond_order": 0.52, "charge": -0.52, "hydrogen_bonds_accepted": 1, "angle_from_the_leaving_atom": 90}, {"atoms": "Ge2–O8", "group": "OH₂", "length_ang": 2.808, "bond_order": 0.09, "charge": -0.8, "hydrogen_bonds_accepted": 0, "angle_from_the_leaving_atom": 77}]}, {"point": "intermediate 2", "what": "an adduct", "molecules": "Ge₂H₆O₃F₃⁻ + 2 H₂O", "free_energy_at_25_C_kJ_per_mol": {"ωB97M-V": -13.9, "PBE0-D3(BJ)": -3.9, "r²SCAN-D4": -22.3, "LC-ωPBE-D3(BJ)": -4.5, "ωB97M-V in C-PCM": -40.2}, "energy_without_thermal_terms_by_ωB97M-V_kJ_per_mol": -98.6, "centre": "Ge2", "centre's_charge": 1.44, "centre's_neighbours": [{"atoms": "Ge2–Ge5", "group": "GeH₃, which leaves", "length_ang": 2.461, "bond_order": 0.87, "charge": 0.21}, {"atoms": "Ge2–F1", "group": "F", "length_ang": 1.846, "bond_order": 0.51, "charge": -0.64, "hydrogen_bonds_accepted": 0, "angle_from_the_leaving_atom": 100}, {"atoms": "Ge2–F3", "group": "F", "length_ang": 1.872, "bond_order": 0.48, "charge": -0.66, "hydrogen_bonds_accepted": 0, "angle_from_the_leaving_atom": 94}, {"atoms": "Ge2–F4", "group": "F", "length_ang": 1.835, "bond_order": 0.52, "charge": -0.62, "hydrogen_bonds_accepted": 0, "angle_from_the_leaving_atom": 169}, {"atoms": "Ge2–O6", "group": "O(O)", "length_ang": 1.961, "bond_order": 0.5, "charge": -0.52, "hydrogen_bonds_accepted": 1, "angle_from_the_leaving_atom": 97}, {"atoms": "Ge2–O10", "group": "OH₂", "length_ang": 2.294, "bond_order": 0.24, "charge": -0.72, "hydrogen_bonds_accepted": 0, "angle_from_the_leaving_atom": 87}]}, {"point": "saddle 2", "what": "Between the two ends of its descents, Ge2–O6 breaks, H16 moves from O8 to O6 and H20 moves from O10 to O8.", "unstable_mode_per_cm": "605i", "that_mode_mostly_changes": ["O6–H16", "O10–H20", "O8–H16", "O8–H20"], "free_energy_at_25_C_kJ_per_mol": {"ωB97M-V": 18.3, "PBE0-D3(BJ)": 18.4, "r²SCAN-D4": -4.2, "LC-ωPBE-D3(BJ)": 19.7, "ωB97M-V in C-PCM": -1.0}, "energy_without_thermal_terms_by_ωB97M-V_kJ_per_mol": -52.6, "centre": "Ge2", "centre's_charge": 1.43, "centre's_neighbours": [{"atoms": "Ge2–Ge5", "group": "GeH₃, which leaves", "length_ang": 2.457, "bond_order": 0.87, "charge": 0.2}, {"atoms": "Ge2–F1", "group": "F", "length_ang": 1.845, "bond_order": 0.51, "charge": -0.64, "hydrogen_bonds_accepted": 0, "angle_from_the_leaving_atom": 101}, {"atoms": "Ge2–F3", "group": "F", "length_ang": 1.865, "bond_order": 0.49, "charge": -0.6, "hydrogen_bonds_accepted": 1, "angle_from_the_leaving_atom": 169}, {"atoms": "Ge2–F4", "group": "F", "length_ang": 1.869, "bond_order": 0.49, "charge": -0.65, "hydrogen_bonds_accepted": 0, "angle_from_the_leaving_atom": 96}, {"atoms": "Ge2–O6", "group": "O(O)", "length_ang": 2.157, "bond_order": 0.34, "charge": -0.45, "hydrogen_bonds_accepted": 2, "angle_from_the_leaving_atom": 88}, {"atoms": "Ge2–O10", "group": "OH", "length_ang": 1.978, "bond_order": 0.49, "charge": -0.83, "hydrogen_bonds_accepted": 1, "angle_from_the_leaving_atom": 92}], "other_changing_bonds": [{"atoms": "O6–H16", "length_ang": 1.321, "bond_order": 0.32}, {"atoms": "O8–H16", "length_ang": 1.124, "bond_order": 0.51}, {"atoms": "O8–H20", "length_ang": 1.101, "bond_order": 0.54}, {"atoms": "O10–H20", "length_ang": 1.364, "bond_order": 0.3}]}, {"point": "intermediate 3", "what": "an adduct", "molecules": "Ge₂H₄OF₃⁻ + H₂O₂ + 2 H₂O", "free_energy_at_25_C_kJ_per_mol": {"ωB97M-V": -43.4, "PBE0-D3(BJ)": -41.1, "r²SCAN-D4": -48.5, "LC-ωPBE-D3(BJ)": -41.5, "ωB97M-V in C-PCM": -65.5}, "energy_without_thermal_terms_by_ωB97M-V_kJ_per_mol": -123.7, "centre": "Ge2", "centre's_charge": 1.45, "centre's_neighbours": [{"atoms": "Ge2–Ge5", "group": "GeH₃, which leaves", "length_ang": 2.433, "bond_order": 0.9, "charge": 0.25}, {"atoms": "Ge2–F1", "group": "F", "length_ang": 1.963, "bond_order": 0.39, "charge": -0.64, "hydrogen_bonds_accepted": 1, "angle_from_the_leaving_atom": 89}, {"atoms": "Ge2–F3", "group": "F", "length_ang": 1.873, "bond_order": 0.48, "charge": -0.66, "hydrogen_bonds_accepted": 0, "angle_from_the_leaving_atom": 97}, {"atoms": "Ge2–F4", "group": "F", "length_ang": 1.8, "bond_order": 0.59, "charge": -0.6, "hydrogen_bonds_accepted": 0, "angle_from_the_leaving_atom": 124}, {"atoms": "Ge2–O10", "group": "OH", "length_ang": 1.81, "bond_order": 0.72, "charge": -0.85, "hydrogen_bonds_accepted": 1, "angle_from_the_leaving_atom": 125}]}, {"point": "saddle 3", "what": "Between the two ends of its descents, H15 moves from O6 to O8 and H19 moves from O8 to O10.", "unstable_mode_per_cm": "879i", "that_mode_mostly_changes": ["O6–H15", "O8–H15"], "free_energy_at_25_C_kJ_per_mol": {"ωB97M-V": 22.0, "PBE0-D3(BJ)": 16.0, "r²SCAN-D4": 1.1, "LC-ωPBE-D3(BJ)": 21.5, "ωB97M-V in C-PCM": 5.2}, "energy_without_thermal_terms_by_ωB97M-V_kJ_per_mol": -44.6, "note": "By ωB97M-V, with the thermal terms, it lies under a neighbouring minimum, and so is no barrier from that side.", "centre": "Ge2", "centre's_charge": 1.46, "centre's_neighbours": [{"atoms": "Ge2–Ge5", "group": "GeH₃, which leaves", "length_ang": 2.441, "bond_order": 0.9, "charge": 0.29}, {"atoms": "Ge2–F1", "group": "F", "length_ang": 1.791, "bond_order": 0.6, "charge": -0.59, "hydrogen_bonds_accepted": 0, "angle_from_the_leaving_atom": 128}, {"atoms": "Ge2–F3", "group": "F", "length_ang": 1.81, "bond_order": 0.56, "charge": -0.57, "hydrogen_bonds_accepted": 1, "angle_from_the_leaving_atom": 125}, {"atoms": "Ge2–F4", "group": "F", "length_ang": 1.866, "bond_order": 0.5, "charge": -0.65, "hydrogen_bonds_accepted": 0, "angle_from_the_leaving_atom": 95}, {"atoms": "Ge2–O10", "group": "OH₂", "length_ang": 2.002, "bond_order": 0.45, "charge": -0.75, "hydrogen_bonds_accepted": 0, "angle_from_the_leaving_atom": 95}], "other_changing_bonds": [{"atoms": "O6–H15", "length_ang": 1.219, "bond_order": 0.42}, {"atoms": "O8–H15", "length_ang": 1.207, "bond_order": 0.44}, {"atoms": "O8–H19", "length_ang": 1.375, "bond_order": 0.3}, {"atoms": "O10–H19", "length_ang": 1.094, "bond_order": 0.55}]}, {"point": "intermediate 4", "what": "an adduct", "molecules": "Ge₂H₅OF₃ + HO₂⁻ + 2 H₂O", "free_energy_at_25_C_kJ_per_mol": {"ωB97M-V": 25.6, "PBE0-D3(BJ)": 23.0, "r²SCAN-D4": 11.3, "LC-ωPBE-D3(BJ)": 28.0, "ωB97M-V in C-PCM": 14.2}, "energy_without_thermal_terms_by_ωB97M-V_kJ_per_mol": -51.1, "centre": "Ge2", "centre's_charge": 1.46, "centre's_neighbours": [{"atoms": "Ge2–Ge5", "group": "GeH₃, which leaves", "length_ang": 2.443, "bond_order": 0.9, "charge": 0.3}, {"atoms": "Ge2–F1", "group": "F", "length_ang": 1.787, "bond_order": 0.6, "charge": -0.59, "hydrogen_bonds_accepted": 0, "angle_from_the_leaving_atom": 127}, {"atoms": "Ge2–F3", "group": "F", "length_ang": 1.802, "bond_order": 0.58, "charge": -0.57, "hydrogen_bonds_accepted": 1, "angle_from_the_leaving_atom": 125}, {"atoms": "Ge2–F4", "group": "F", "length_ang": 1.849, "bond_order": 0.52, "charge": -0.64, "hydrogen_bonds_accepted": 0, "angle_from_the_leaving_atom": 99}, {"atoms": "Ge2–O10", "group": "OH₂", "length_ang": 2.065, "bond_order": 0.39, "charge": -0.73, "hydrogen_bonds_accepted": 0, "angle_from_the_leaving_atom": 92}]}, {"point": "saddle 4", "what": "Between the two ends of its descents, Ge2–O7 forms and Ge2–O10 breaks.", "unstable_mode_per_cm": "23i", "that_mode_mostly_changes": ["Ge2–O10"], "free_energy_at_25_C_kJ_per_mol": {"ωB97M-V": 35.5, "PBE0-D3(BJ)": 44.0, "r²SCAN-D4": 32.4, "LC-ωPBE-D3(BJ)": 43.7, "ωB97M-V in C-PCM": 21.5}, "energy_without_thermal_terms_by_ωB97M-V_kJ_per_mol": -36.4, "centre": "Ge2", "centre's_charge": 1.43, "centre's_neighbours": [{"atoms": "Ge2–Ge5", "group": "GeH₃, which leaves", "length_ang": 2.443, "bond_order": 0.9, "charge": 0.34}, {"atoms": "Ge2–F1", "group": "F", "length_ang": 1.794, "bond_order": 0.59, "charge": -0.6, "hydrogen_bonds_accepted": 0, "angle_from_the_leaving_atom": 115}, {"atoms": "Ge2–F3", "group": "F", "length_ang": 1.775, "bond_order": 0.62, "charge": -0.57, "hydrogen_bonds_accepted": 0, "angle_from_the_leaving_atom": 136}, {"atoms": "Ge2–F4", "group": "F", "length_ang": 1.807, "bond_order": 0.57, "charge": -0.61, "hydrogen_bonds_accepted": 0, "angle_from_the_leaving_atom": 108}, {"atoms": "Ge2–O7", "group": "OH(O)", "length_ang": 2.467, "bond_order": 0.17, "charge": -0.43, "hydrogen_bonds_accepted": 0, "angle_from_the_leaving_atom": 82}, {"atoms": "Ge2–O10", "group": "OH₂", "length_ang": 2.843, "bond_order": 0.08, "charge": -0.81, "hydrogen_bonds_accepted": 0, "angle_from_the_leaving_atom": 73}]}, {"point": "intermediate 5", "what": "an adduct", "molecules": "Ge₂H₄O₂F₃⁻ + 3 H₂O", "free_energy_at_25_C_kJ_per_mol": {"ωB97M-V": 21.6, "PBE0-D3(BJ)": 25.5, "r²SCAN-D4": 12.8, "LC-ωPBE-D3(BJ)": 28.6, "ωB97M-V in C-PCM": 3.0}, "energy_without_thermal_terms_by_ωB97M-V_kJ_per_mol": -55.5, "centre": "Ge2", "centre's_charge": 1.45, "centre's_neighbours": [{"atoms": "Ge2–Ge5", "group": "GeH₃, which leaves", "length_ang": 2.454, "bond_order": 0.89, "charge": 0.31}, {"atoms": "Ge2–F1", "group": "F", "length_ang": 1.841, "bond_order": 0.53, "charge": -0.64, "hydrogen_bonds_accepted": 0, "angle_from_the_leaving_atom": 100}, {"atoms": "Ge2–F3", "group": "F", "length_ang": 1.793, "bond_order": 0.6, "charge": -0.58, "hydrogen_bonds_accepted": 0, "angle_from_the_leaving_atom": 124}, {"atoms": "Ge2–F4", "group": "F", "length_ang": 1.794, "bond_order": 0.6, "charge": -0.59, "hydrogen_bonds_accepted": 0, "angle_from_the_leaving_atom": 129}, {"atoms": "Ge2–O6", "group": "OH(O)", "length_ang": 2.121, "bond_order": 0.33, "charge": -0.41, "hydrogen_bonds_accepted": 0, "angle_from_the_leaving_atom": 91}]}, {"point": "saddle 5", "what": "Between the two ends of its descents, Ge5–O7 forms, Ge2–Ge5 breaks and Ge2–O6 breaks.", "unstable_mode_per_cm": "79i", "that_mode_mostly_changes": ["Ge5–O7", "Ge2–O6", "Ge2–Ge5"], "free_energy_at_25_C_kJ_per_mol": {"ωB97M-V": 35.1, "PBE0-D3(BJ)": 34.6, "r²SCAN-D4": 23.9, "LC-ωPBE-D3(BJ)": 48.2, "ωB97M-V in C-PCM": 7.0}, "energy_without_thermal_terms_by_ωB97M-V_kJ_per_mol": -38.8, "centre": "Ge2", "centre's_charge": 1.34, "centre's_neighbours": [{"atoms": "Ge2–Ge5", "group": "GeH₃(O), which leaves", "length_ang": 2.558, "bond_order": 0.75, "charge": 0.44}, {"atoms": "Ge2–F1", "group": "F", "length_ang": 1.802, "bond_order": 0.6, "charge": -0.6, "hydrogen_bonds_accepted": 0, "angle_from_the_leaving_atom": 123}, {"atoms": "Ge2–F3", "group": "F", "length_ang": 1.833, "bond_order": 0.55, "charge": -0.63, "hydrogen_bonds_accepted": 0, "angle_from_the_leaving_atom": 108}, {"atoms": "Ge2–F4", "group": "F", "length_ang": 1.806, "bond_order": 0.59, "charge": -0.6, "hydrogen_bonds_accepted": 0, "angle_from_the_leaving_atom": 130}, {"atoms": "Ge2–O6", "group": "OH(O)", "length_ang": 2.354, "bond_order": 0.21, "charge": -0.42, "hydrogen_bonds_accepted": 0, "angle_from_the_leaving_atom": 75}], "other_changing_bonds": [{"atoms": "Ge5–O7", "length_ang": 2.179, "bond_order": 0.29}], "other_imaginary_modes_counted_as_real_per_cm": ["7i"]}, {"point": "intermediate 6", "what": "an intermediate with the bond broken and nothing in its place", "molecules": "GeF₃⁻ + GeH₄O₂ + 3 H₂O", "free_energy_at_25_C_kJ_per_mol": {"ωB97M-V": -54.1, "PBE0-D3(BJ)": -37.7, "r²SCAN-D4": -44.0, "LC-ωPBE-D3(BJ)": -24.3, "ωB97M-V in C-PCM": -73.7}, "energy_without_thermal_terms_by_ωB97M-V_kJ_per_mol": -133.9, "centre": "Ge2", "centre's_charge": 0.99, "centre's_neighbours": [{"atoms": "Ge2–Ge5", "group": "GeH₃(O), which leaves", "length_ang": 7.226, "bond_order": 0, "charge": 0.82}, {"atoms": "Ge2–F1", "group": "F", "length_ang": 1.883, "bond_order": 0.56, "charge": -0.61, "hydrogen_bonds_accepted": 1, "angle_from_the_leaving_atom": 47}, {"atoms": "Ge2–F3", "group": "F", "length_ang": 1.884, "bond_order": 0.56, "charge": -0.61, "hydrogen_bonds_accepted": 1, "angle_from_the_leaving_atom": 66}, {"atoms": "Ge2–F4", "group": "F", "length_ang": 1.885, "bond_order": 0.55, "charge": -0.61, "hydrogen_bonds_accepted": 1, "angle_from_the_leaving_atom": 57}]}, {"point": "saddle 6", "what": "Between the two ends of its descents, Ge2–O6 forms, O6–O7 breaks and H16 moves from O8 to O7.", "unstable_mode_per_cm": "468i", "that_mode_mostly_changes": ["O6–O7", "Ge2–O6"], "free_energy_at_25_C_kJ_per_mol": {"ωB97M-V": 37.3, "PBE0-D3(BJ)": 28.6, "r²SCAN-D4": -16.1, "LC-ωPBE-D3(BJ)": 82.9, "ωB97M-V in C-PCM": 13.0}, "energy_without_thermal_terms_by_ωB97M-V_kJ_per_mol": -37.7, "centre": "Ge2", "centre's_charge": 1.16, "centre's_neighbours": [{"atoms": "Ge2–Ge5", "group": "GeH₃(O), which leaves", "length_ang": 3.384, "bond_order": 0.06, "charge": 0.8}, {"atoms": "Ge2–F1", "group": "F", "length_ang": 1.867, "bond_order": 0.53, "charge": -0.64, "hydrogen_bonds_accepted": 0, "angle_from_the_leaving_atom": 140}, {"atoms": "Ge2–F3", "group": "F", "length_ang": 1.855, "bond_order": 0.54, "charge": -0.6, "hydrogen_bonds_accepted": 1, "angle_from_the_leaving_atom": 113}, {"atoms": "Ge2–F4", "group": "F", "length_ang": 1.852, "bond_order": 0.55, "charge": -0.6, "hydrogen_bonds_accepted": 1, "angle_from_the_leaving_atom": 115}, {"atoms": "Ge2–O6", "group": "O(Ge)(O)", "length_ang": 2.119, "bond_order": 0.5, "charge": -0.53, "hydrogen_bonds_accepted": 0, "angle_from_the_leaving_atom": 30}], "other_changing_bonds": [{"atoms": "O6–O7", "length_ang": 1.747, "bond_order": 0.68}]}, {"point": "the products' complex", "molecules": "Ge₂H₄O₂F₃⁻ + 3 H₂O", "free_energy_at_25_C_kJ_per_mol": {"ωB97M-V": -419.8, "PBE0-D3(BJ)": -400.6, "r²SCAN-D4": -419.3, "LC-ωPBE-D3(BJ)": -417.5, "ωB97M-V in C-PCM": -440.6}, "energy_without_thermal_terms_by_ωB97M-V_kJ_per_mol": -502.6, "centre": "Ge2", "centre's_charge": 1.84, "centre's_neighbours": [{"atoms": "Ge2–Ge5", "group": "GeH₃(O), which leaves", "length_ang": 3.212, "bond_order": 0, "charge": 0.82}, {"atoms": "Ge2–F1", "group": "F", "length_ang": 1.842, "bond_order": 0.49, "charge": -0.61, "hydrogen_bonds_accepted": 1}, {"atoms": "Ge2–F3", "group": "F", "length_ang": 1.784, "bond_order": 0.59, "charge": -0.59, "hydrogen_bonds_accepted": 0}, {"atoms": "Ge2–F4", "group": "F", "length_ang": 1.85, "bond_order": 0.49, "charge": -0.63, "hydrogen_bonds_accepted": 0}, {"atoms": "Ge2–O7", "group": "O(Ge)", "length_ang": 1.777, "bond_order": 0.75, "charge": -0.93, "hydrogen_bonds_accepted": 1}, {"atoms": "Ge2–O8", "group": "OH", "length_ang": 1.8, "bond_order": 0.72, "charge": -0.84, "hydrogen_bonds_accepted": 1}]}], "barrier": {"at_25_C_kJ_per_mol": {"ωB97M-V": 91.4, "PBE0-D3(BJ)": 85.1, "r²SCAN-D4": 80.9, "LC-ωPBE-D3(BJ)": 124.5, "ωB97M-V in C-PCM": 87.1}, "range_over_the_methods_kJ_per_mol": 43.6, "that_range_as_percent_of_ωB97M-V's_barrier": 48, "by_ωB97M-V_it_runs": "from intermediate 6 to saddle 6", "its_parts_by_ωB97M-V_kJ_per_mol": {"energy_in_a_vacuum": 107.4, "the_continuum": -11.3, "zero_point_energy": -6.4, "thermal_enthalpy": -0.1, "minus_T_times_entropy": 1.8}, "the_same_rise_by_the_structures'_B3LYP-D4_kJ_per_mol": 64.7}, "rates": [{"celsius": 25, "barrier_by_ωB97M-V_kJ_per_mol": 91.4, "log10_of_the_rate_per_second_with_1_mol_per_L_of_etchant": {"ωB97M-V": -3.2, "PBE0-D3(BJ)": -2.1, "r²SCAN-D4": -1.4, "LC-ωPBE-D3(BJ)": -9.0, "ωB97M-V in C-PCM": -2.5}, "log10_of_the_dilute_rate_constant_from_the_separate_reactants_by_ωB97M-V_L_per_mol_s": 6.3}, {"celsius": 80, "barrier_by_ωB97M-V_kJ_per_mol": 91.5, "log10_of_the_rate_per_second_with_1_mol_per_L_of_etchant": {"ωB97M-V": -0.7, "PBE0-D3(BJ)": 0.3, "r²SCAN-D4": 0.9, "LC-ωPBE-D3(BJ)": -5.6, "ωB97M-V in C-PCM": 0.0}}], "no_reactants'_complex": "By ωB97M-V at 25 °C, the lowest that was found lies above both the separate reactants and a saddle or held point that leads on from it, so it's left out, and the path starts from the separate reactants.", "net_reaction": {"about": "That bond's reaction with the neutral reagent, between separate molecules in the continuum with no explicit water, each at 1 mol/L but for water, which is pure. The path's own products may differ from these, as by taking up water. Against eight measured equilibria, ωB97M-V's net reactions are 28 kJ/mol (109%) too favourable for the four in which HF replaces a borate's OH, and 6 (47%) off on average for the rest.", "smiles": "OO + [F][Ge]([F])([F])[GeH3] >> O + [F][Ge]([F])([F])[O][GeH3]", "free_energy_at_25_C_kJ_per_mol": {"ωB97M-V": -328.0, "PBE0-D3(BJ)": -316.1, "r²SCAN-D4": -327.2, "LC-ωPBE-D3(BJ)": -331.6, "CCSD(T)": -340.9, "ωB97M-V in C-PCM": -334.5}, "energy_without_thermal_terms_by_ωB97M-V_kJ_per_mol": -341.6}, "other_saddles_or_held_points": {"about": "These are the structures' own B3LYP-D4 energies, with no thermal terms, above the separate reactants. None is on the paths above.", "list": [{"between": ["intermediate 5", "intermediate 3"], "is_a_saddle": true, "energy_kJ_per_mol": -34.4, "changing_bonds_ang": ["Ge–O 2.18", "Ge–O 2.63"]}, {"between": ["intermediate 5", "an adduct"], "is_a_saddle": true, "energy_kJ_per_mol": -34.2, "changing_bonds_ang": ["Ge–O 2.97"]}, {"between": ["intermediate 6", "intermediate 1"], "is_a_saddle": true, "energy_kJ_per_mol": -30.5, "changing_bonds_ang": ["Ge–Ge 2.64", "Ge–O 2.12", "Ge–O 2.13"]}, {"between": ["the products' complex", "intermediate 2"], "is_a_saddle": true, "energy_kJ_per_mol": -28.9, "changing_bonds_ang": ["Ge–Ge 2.59", "Ge–O 2.41", "O–O 1.75"]}, {"between": ["intermediate 5", "intermediate 1"], "is_a_saddle": true, "energy_kJ_per_mol": -21.1, "changing_bonds_ang": ["O–H 1.44", "O–H 1.31", "O–H 1.07", "O–H 1.06", "O–H 1.43", "O–H 1.14"]}, {"between": ["the products' complex", "an adduct"], "is_a_saddle": true, "energy_kJ_per_mol": -15.7, "changing_bonds_ang": ["Ge–Ge 2.54", "Ge–O 2.64", "O–O 1.64", "O–H 1.06", "O–H 1.44"]}, {"between": ["the products' complex", "intermediate 1"], "is_a_saddle": true, "energy_kJ_per_mol": -14.8, "changing_bonds_ang": ["Ge–Ge 2.60", "Ge–O 2.23", "Ge–O 2.38", "O–O 1.77"]}]}, "starts_in_the_search": 13952, "doubts": ["Some of these results are doubtful; see the notes after them."], "series": ["Ge–GeH₃, with F or GeH₃ on the centre, in which what changes is the number of GeH₃ groups on the centre", "Ge–GeH₃, with H or F on the centre, in which what changes is the number of F groups on the centre", "Ge–GeH₃, with OH or F on the centre, in which what changes is the number of F groups on the centre", "MF₃–M′H₃, in which what changes is the elements M and M′", "GeF₃–GeH₃ with each etchant"], "structures_ang": {"the separate cluster": ["F 1.887 1.562 -0.056", "Ge 0.202 1.030 0.080", "F -0.548 2.131 -1.088", "F -0.244 1.844 1.590", "Ge -0.272 -1.377 -0.111", "H 0.191 -1.728 -1.524", "H 0.566 -1.997 1.006", "H -1.783 -1.465 0.104"], "held point 1": ["F -1.444 2.252 1.360", "Ge -0.090 1.266 1.954", "F 0.282 2.170 3.435", "F 1.204 1.915 0.922", "Ge -0.466 -1.149 2.274", "O 0.044 0.022 -1.271", "O 0.682 1.227 -1.805", "O -0.113 -1.560 -3.370", "O 2.092 -1.221 -0.161", "O -2.476 0.703 -0.951", "H -0.836 -1.689 0.898", "H 0.862 -1.645 2.841", "H -1.614 -1.146 3.286", "H 0.970 1.677 -0.990", "H 0.735 -2.025 -3.406", "H -0.038 -0.953 -2.569", "H 1.306 -0.749 -0.579", "H 2.867 -0.845 -0.601", "H -1.510 0.441 -1.072", "H -2.455 1.309 -0.195"], "intermediate 1": ["F 0.759 -1.966 -1.170", "Ge 1.669 -0.695 -0.037", "F 3.138 -1.704 -0.307", "F 2.754 0.535 0.857", "Ge 0.209 -1.085 1.876", "O 1.725 1.797 -1.359", "O 1.354 0.409 -1.493", "O -2.318 0.831 -0.127", "O -1.751 -1.284 -1.764", "O -0.217 2.490 0.355", "H -0.087 0.271 2.537", "H -1.087 -1.768 1.418", "H 0.974 -1.990 2.858", "H -2.594 0.428 0.710", "H -0.974 1.873 0.181", "H -2.103 0.065 -0.718", "H -0.817 -1.552 -1.591", "H -1.768 -1.012 -2.694", "H 0.123 2.214 1.220", "H 1.010 2.143 -0.752"], "saddle 1": ["F 0.211 -0.678 -3.377", "Ge -0.471 -0.382 -1.728", "F -1.012 1.341 -1.969", "F -2.171 -0.886 -2.311", "Ge -0.214 -2.263 -0.184", "O 1.666 1.590 -1.748", "O 1.208 0.381 -1.083", "O -1.933 0.457 0.518", "O 1.979 0.803 1.461", "O -0.389 0.682 2.785", "H -1.614 -2.737 0.231", "H 0.599 -1.833 1.044", "H 0.523 -3.388 -0.936", "H 1.687 0.641 0.524", "H -1.395 0.552 1.342", "H -1.987 1.352 0.152", "H 2.363 1.692 1.457", "H 0.509 0.723 2.364", "H -0.403 -0.162 3.262", "H 0.844 2.115 -1.805"], "intermediate 2": ["F -2.538 2.042 0.286", "Ge -1.311 0.884 -0.462", "F -2.161 0.945 -2.128", "F -0.295 2.286 -1.068", "Ge -2.308 -1.275 0.173", "O -0.063 1.027 1.045", "O -0.124 -0.149 1.879", "O 1.919 -1.237 0.346", "O 2.599 1.368 0.736", "O 0.279 -0.312 -1.603", "H -3.024 -1.190 1.536", "H -1.284 -2.425 0.209", "H -3.373 -1.634 -0.891", "H 0.572 -0.722 1.479", "H 2.456 -0.416 0.461", "H 2.533 -1.987 0.353", "H 2.788 1.855 -0.080", "H 1.608 1.368 0.813", "H 0.909 -0.734 -0.964", "H 0.819 0.307 -2.121"], "saddle 2": ["F 0.270 2.808 -1.332", "Ge 0.405 1.167 -0.500", "F 1.732 1.853 0.617", "F 1.802 0.664 -1.634", "Ge -1.354 -0.083 -1.676", "O 0.801 -0.624 0.635", "O 2.050 -0.624 1.373", "O -0.953 -0.285 2.265", "O 1.000 -2.895 -0.912", "O -0.856 1.739 0.913", "H -2.157 -0.958 -0.693", "H -2.328 0.908 -2.348", "H -0.755 -0.997 -2.765", "H 2.271 0.334 1.350", "H -1.747 -0.810 2.070", "H -0.134 -0.612 1.569", "H 0.576 -2.665 -1.752", "H 0.915 -2.076 -0.369", "H -0.485 2.472 1.431", "H -1.053 0.687 1.758"], "intermediate 3": ["F 1.169 1.219 1.574", "Ge 1.534 -0.601 0.933", "F 1.914 -2.394 0.550", "F 2.602 -0.741 2.375", "Ge 2.245 0.328 -1.201", "O -1.943 1.137 1.374", "O -1.172 2.357 1.413", "O -1.317 -1.869 -1.033", "O -2.273 0.683 -1.233", "O -0.159 -1.085 1.349", "H 1.035 1.079 -1.779", "H 3.401 1.309 -0.948", "H 2.687 -0.796 -2.151", "H -0.243 2.004 1.470", "H -0.581 -2.052 -1.637", "H -1.963 -0.259 -1.272", "H -3.198 0.660 -1.521", "H -2.119 1.015 0.395", "H -0.733 -0.303 1.507", "H -0.886 -1.691 -0.161"], "saddle 3": ["F -0.932 2.311 1.545", "Ge -0.941 0.526 1.402", "F 0.765 -0.044 1.600", "F -1.108 0.428 3.257", "Ge -2.853 -0.926 0.956", "O 2.476 -0.663 -1.361", "O 2.700 -1.221 -0.035", "O 0.145 -1.206 -1.726", "O 1.928 1.922 -0.991", "O -0.503 0.845 -0.525", "H -4.045 -0.322 1.711", "H -3.100 -0.975 -0.556", "H -2.487 -2.306 1.518", "H 2.038 -0.758 0.522", "H 1.325 -0.979 -1.605", "H -0.070 -1.159 -2.669", "H 2.377 2.236 -0.192", "H 2.248 0.980 -1.123", "H -0.292 -0.072 -1.082", "H 0.329 1.385 -0.646"], "intermediate 4": ["F -0.885 2.543 0.996", "Ge -0.921 0.786 1.317", "F 0.782 0.231 1.508", "F -0.972 1.140 3.132", "Ge -2.857 -0.698 1.167", "O 2.600 -0.687 -1.397", "O 2.948 -0.812 0.023", "O 0.244 -1.695 -1.518", "O 1.656 1.696 -1.583", "O -0.588 0.656 -0.716", "H -3.188 -1.171 2.587", "H -3.990 0.143 0.564", "H -2.455 -1.852 0.243", "H 2.166 -0.446 0.483", "H 1.222 -1.367 -1.481", "H 0.169 -2.380 -0.836", "H 2.112 2.259 -0.939", "H 2.112 0.774 -1.522", "H -0.382 -0.294 -1.004", "H 0.226 1.174 -1.024"], "saddle 4": ["F 2.913 0.059 -1.482", "Ge 1.335 0.801 -1.059", "F 1.813 1.676 0.409", "F 1.558 2.217 -2.160", "Ge -0.625 -0.446 -1.814", "O 0.645 -1.100 1.719", "O 1.478 -1.089 0.519", "O -0.981 0.914 1.957", "O -1.040 -3.031 1.174", "O -0.940 2.346 -0.339", "H -1.557 -0.607 -0.616", "H -1.230 0.399 -2.940", "H -0.068 -1.782 -2.318", "H 2.383 -1.106 0.875", "H -0.996 1.880 0.536", "H -1.845 0.489 2.060", "H -1.560 -2.701 0.427", "H -0.392 -2.281 1.379", "H -0.327 0.147 1.809", "H -0.565 3.216 -0.136"], "intermediate 5": ["F 1.013 2.161 -2.816", "Ge 0.610 1.377 -1.200", "F 2.197 1.882 -0.538", "F -0.525 2.717 -0.832", "Ge 0.114 -0.904 -1.956", "O 0.163 0.852 0.806", "O 0.512 -0.558 0.950", "O -2.446 0.752 1.219", "O 3.166 -0.424 1.026", "O -1.693 -1.834 1.612", "H -1.200 -1.362 -1.321", "H 1.301 -1.823 -1.655", "H -0.055 -0.751 -3.481", "H -1.634 -2.067 2.550", "H 3.301 0.377 0.495", "H -2.933 0.854 0.387", "H 2.168 -0.514 1.031", "H -0.837 0.885 0.948", "H -2.414 -0.223 1.386", "H -0.810 -1.397 1.389"], "saddle 5": ["F 3.696 1.078 -0.556", "Ge 2.087 1.216 -1.355", "F 2.792 1.868 -2.917", "F 1.606 2.863 -0.789", "Ge 0.630 -0.808 -1.923", "O 1.226 0.483 0.710", "O 0.971 -0.849 0.229", "O -2.761 -0.223 2.014", "O -1.150 1.637 0.864", "O -0.876 -2.126 1.644", "H -0.845 -0.420 -1.709", "H 0.970 -2.305 -1.738", "H 0.863 -0.597 -3.469", "H -0.163 -1.631 1.142", "H -1.444 1.779 -0.049", "H -3.535 -0.468 1.486", "H -1.804 0.996 1.249", "H 0.313 0.903 0.792", "H -2.122 -0.978 1.907", "H -0.455 -2.417 2.467"], "intermediate 6": ["F -1.620 -1.182 -2.360", "Ge -3.388 -1.238 -1.713", "F -3.319 0.567 -1.176", "F -2.804 -1.827 -0.020", "Ge 2.912 0.750 1.215", "O 1.522 -1.568 1.166", "O 2.149 -0.640 0.243", "O -0.905 -0.552 1.467", "O -1.072 1.732 -0.095", "O 0.585 0.338 -1.825", "H 3.504 1.607 0.091", "H 1.770 1.422 1.985", "H 3.958 0.106 2.133", "H -0.414 1.371 -0.735", "H 0.589 -1.197 1.254", "H -1.575 -1.070 0.972", "H -1.928 1.432 -0.466", "H -0.917 0.327 1.014", "H -0.156 -0.272 -2.026", "H 1.109 -0.106 -1.122"], "saddle 6": ["F 0.928 -1.137 3.828", "Ge 0.275 -0.461 2.215", "F 1.816 -0.934 1.296", "F -0.582 -2.052 1.813", "Ge -1.185 2.320 0.954", "O -0.695 0.536 0.615", "O -1.330 0.539 -1.013", "O 1.008 1.009 -2.290", "O -0.933 -2.231 -0.969", "O 1.743 -1.530 -1.403", "H -0.636 2.708 2.330", "H -0.533 3.118 -0.179", "H -2.716 2.322 0.909", "H -1.325 -0.449 -1.061", "H 1.489 1.692 -1.799", "H 0.135 0.920 -1.820", "H 0.012 -2.084 -1.210", "H -0.910 -2.289 0.006", "H 1.866 -1.363 -0.447", "H 1.574 -0.633 -1.775"], "the products' complex": ["F 0.111 -2.073 -0.190", "Ge -0.815 -0.800 -1.147", "F -1.922 -2.099 -1.667", "F -1.768 0.358 -2.229", "Ge -2.437 1.456 0.465", "O 2.785 0.529 -0.578", "O -1.216 0.094 0.336", "O 0.688 -0.487 -2.084", "O 1.295 -1.849 2.313", "O 1.146 0.892 1.659", "H -3.784 0.944 -0.061", "H -1.906 2.661 -0.323", "H -2.462 1.721 1.978", "H 0.864 -2.070 1.464", "H 3.417 -0.190 -0.427", "H 0.507 0.161 -2.786", "H 1.338 -0.868 2.266", "H 2.080 0.131 -1.141", "H 0.290 0.660 1.235", "H 1.789 0.828 0.916"]}, "notes_on_the_results": {"doubts": ["For saddle 4: the surface is so flat that the vibrations don't confirm it as a saddle."]}, "run_times": ["search by a learned potential (OrbMol-v2) plus a model of solvation, 3 runs (12 to 20 atoms): 128 to 1,348 s each on 16 vCPUs (AMD EPYC).", "convergence of saddles, with the descents to their ends, by B3LYP-D4 in C-PCM water, in PySCF, 15 runs (20 atoms): 150 to 1,177 s each on 8 vCPUs (AMD EPYC, Intel Xeon).", "relaxation of the lowest candidates by B3LYP-D4 in C-PCM water, in PySCF, 8 runs (20 atoms): 199 to 497 s each on 8 vCPUs (AMD EPYC, Intel Xeon).", "search by a learned potential (OrbMol-v2) plus a model of solvation, 2 runs (20 atoms): 222 to 343 s each on 32 vCPUs (AMD EPYC).", "vibrations by B3LYP-D4 in C-PCM water, in PySCF, 15 runs (20 atoms): 451 to 876 s each on 16 vCPUs (AMD EPYC, Intel Xeon).", "def2-TZVPD single points in PySCF, in four functionals in SMD water, and in ωB97M-V also in C-PCM and a vacuum, 26 runs (3 to 20 atoms): 18 to 959 s each on 4 vCPUs (AMD EPYC, Intel Xeon).", "search by a learned potential (OrbMol-v2) plus a model of solvation, 4 runs (3 to 9 atoms): 10 to 196 s each on 4 vCPUs (AMD EPYC).", "relaxation of the lowest candidates by B3LYP-D4 in C-PCM water, in PySCF, 6 runs (3 to 12 atoms): 17 to 455 s each on 4 vCPUs (AMD EPYC).", "vibrations by B3LYP-D4 in C-PCM water, in PySCF, 6 runs (3 to 12 atoms): 7 to 206 s each on 4 vCPUs (AMD EPYC).", "search by a learned potential (OrbMol-v2) plus a model of solvation, with no result as it stopped with an error: 42 s on 16 vCPUs (Intel Xeon)."]}